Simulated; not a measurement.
{"formula": "Y3Ir8Cu", "space_group": "R3m", "property": "relaxed structure and formation energy", "method": {"name": "r²SCAN", "program": "dft", "known_error": "On alloys and other crystals with few anions or none in our tests, it missed measured formation enthalpies by 0.05 eV per atom and volumes by 1.5% on average. Its competing phases and elements may have used any of our builds. Put on one zero, their energies agreed within 0.13 meV per atom in nine of ten, but about one magnetic run in fifty ended in another state."}, "notes": ["A learned potential took the relaxation's first steps, and DFT finished it. No distortion of lower symmetry was looked for, except any that an order of spins or orbitals brings, so the crystal may be unstable against one.", "The values with spin–orbit coupling rest on a further run, with no atom moved. All the others leave it out.", "The hull is built from a list of measured and predicted phases of these elements, in the same method. Most of those were relaxed by a learned potential and then loosely by DFT, which in a few left the potential's cell as it was.", "In our tests the cohesive energies of 22 transition metals missed by 0.4 eV per atom on average, and a compound carries its elements' errors in proportion.", "The states at the Fermi level are averaged over about 0.1 eV.", "A label such as Y1 counts that element's sites, in the structure's order.", "The formation energy is relative to hcp Y (ferromagnetic in r²SCAN, unlike the real metal; the moments lower that metal by about 40 meV per Y atom), fcc Ir and fcc Cu.", "Our list of phases has no other structure of this formula, so none was compared."], "structure": {"cell": {"a": 5.285, "c": 25.843}, "sites": [["Y", "3a", 0, 0, 0], ["Y", "3a", 0, 0, 0.1295], ["Y", "3a", 0, 0, 0.5146], ["Ir", "3a", 0, 0, 0.3164], ["Ir", "3a", 0, 0, 0.817], ["Ir", "9b", 0.1666, 0.8334, 0.4], ["Ir", "9b", 0.1666, 0.8334, 0.9012], ["Cu", "3a", 0, 0, 0.6448]], "relaxed_in": "r²SCAN", "before_relaxation": {"source": "a calculated one from the Alexandria database", "space_group": "R3m", "cell": {"a": 5.324, "c": 26.027}, "sites": [["Y", "3a", 0, 0, 0], ["Y", "3a", 0, 0, 0.1294], ["Y", "3a", 0, 0, 0.5138], ["Ir", "3a", 0, 0, 0.3164], ["Ir", "3a", 0, 0, 0.8169], ["Ir", "9b", 0.1667, 0.8333, 0.3999], ["Ir", "9b", 0.1666, 0.8334, 0.901], ["Cu", "3a", 0, 0, 0.6428]]}}, "values": {"formation_energy_eV_per_atom": -0.579, "energy_above_hull_meV_per_atom": 75, "cohesive_energy_eV_per_atom": 6.68, "band_gap_eV": 0.0, "states_at_fermi_level_per_eV_per_atom": 0.82, "unenhanced_sommerfeld_coefficient_mJ_per_K2_per_mol_of_atoms": 1.94, "density_g_per_cm3": 14.88, "volume_Å3_per_atom": 17.37, "magnetic_order": "none", "formation_energy_with_spin_orbit_eV_per_atom": -0.588, "band_gap_with_spin_orbit_eV": 0.0, "states_at_fermi_level_with_spin_orbit_per_eV_per_atom": 0.89, "dimensions_of_bonding": 3, "is_polar": true, "nearest_neighbours_Å": {"Ir–Ir": 2.61, "Ir–Cu": 2.75, "Y–Ir": 2.98}, "neighbours": {"Y1": "12 Ir (3 at 2.98, 3 at 3.08 and 6 at 3.16 Å), 3 Cu at 3.10 Å and 1 Y at 3.35 Å", "Y2": "12 Ir (9 at 3.10 and 3 at 3.11 Å) and 4 Y (3 at 3.33 and 1 at 3.35 Å)", "Y3": "12 Ir (6 at 2.98, 3 at 3.15 and 3 at 3.33 Å), 3 Y at 3.33 Å and 1 Cu at 3.37 Å", "Ir1": "6 Ir (3 at 2.61 and 3 at 2.65 Å), 3 Cu at 3.05 Å and 3 Y at 3.08 Å [distorted icosahedron]", "Ir2": "6 Ir (3 at 2.65 and 3 at 2.66 Å) and 6 Y (3 at 3.10 and 3 at 3.15 Å) [icosahedron]", "Ir3": "6 Ir (4 at 2.64 and 2 at 2.65 Å), 1 Cu at 2.75 Å and 5 Y (2 at 3.10, 2 at 3.16 and 1 at 3.33 Å) [icosahedron]", "Ir4": "6 Ir (1 at 2.61, 4 at 2.64 and 1 at 2.66 Å), 4 Y (3 at 2.98 and 1 at 3.11 Å) and 2 Cu at 3.31 Å [distorted icosahedron]", "Cu": "12 Ir (3 at 2.75, 3 at 3.05 and 6 at 3.31 Å) and 4 Y (3 at 3.10 and 1 at 3.37 Å)"}, "lowest_mixture_of_other_formulas": [{"formula": "YIr2", "space_group": "Fd-3m", "share_of_atoms": 0.75, "formation_energy_eV_per_atom": -0.872, "structure_is_from": "the Materials Project"}, {"formula": "Ir", "share_of_atoms": 0.167}, {"formula": "Cu", "share_of_atoms": 0.083}], "energy_above_that_mixture_meV_per_atom": 75}, "notes_on_the_results": {"notes": ["No lower state came from starting with parallel or opposed spins."]}, "run_times": {"relaxation_and_ground_state": ["The learned potential PET-MAD, first guess at the structure, which DFT may not use (12 atoms): 10 s on 4 vCPUs (AMD EPYC).", "r²SCAN single point, 13 runs (12 atoms): from 21 s (196 k-points, light settings) to 80 s (196 k-points, spin-polarised, light settings) on 4 vCPUs (Intel Xeon), summing to 10 min.", "r²SCAN single point (12 atoms, 196 k-points, spin-polarised, light settings): 43 s on 16 vCPUs (Intel Xeon).", "r²SCAN relaxation (12 atoms, 196 k-points, 5 steps): 18 s on 16 vCPUs (Intel Xeon).", "r²SCAN single point with band energies (12 atoms, 256 k-points, bands at 150 k-points): 22 s on 16 vCPUs (Intel Xeon).", "r²SCAN single point with density of states (12 atoms, 108 k-points, 864-point k-mesh for the density of states): 18 s on 16 vCPUs (Intel Xeon).", "r²SCAN+SOC single point with density of states (12 atoms, 108 k-points, 864-point k-mesh for the density of states): 70 s on 16 vCPUs (Intel Xeon).", "Together these used 88 vCPU-minutes."]}}